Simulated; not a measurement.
{"formula": "BaGeTeO6", "space_group": "P-6c2", "property": "Bader charges", "method": {"name": "r²SCAN, with Bader's analysis of the density", "program": "our DFT code", "known_error": "In our tests on over 100 crystals, our DFT code's and VASP's mean charges of an element differed by 0.01 e in the median, and by about 0.3 e at most, in perchlorates, where our DFT code's match a calculation with all the electrons."}, "notes": ["A Bader charge is not an oxidation state: in a salt it's usually smaller, and in an alloy it also counts how the atoms share the space.", "Our own script averages the atoms' charges, and gives any maximum of the density on a bond between two like atoms of a non-metal or metalloid to those atoms.", "The values leave out spin–orbit coupling.", "The remaining notes are on the crystal's structure and ground state.", "The gap in r²SCAN is typically 20 to 30% too narrow, by our tests."], "structure": {"cell": {"a": 5.109, "c": 11.666}, "sites": [["Ba", "2b", 0, 0, 0.25], ["Ge", "2c", "1/3", "2/3", 0], ["Te", "2e", "2/3", "1/3", 0], ["O", "12l", 0.0039, 0.3885, 0.093]], "relaxed_in": "r²SCAN", "starting_structure": "a calculated one from the Open Quantum Materials Database"}, "values": {"mean_charges_e": {"Ba": 1.71, "Ge": 2.53, "Te": 3.41, "O": -1.27}, "mean_basin_volumes_Å3": {"Ba": 25.9, "Ge": 6.2, "Te": 8.7, "O": 15.1}}, "ground_state": {"method": "r²SCAN", "program": "our DFT code", "energy_above_hull_meV_per_atom": 0, "magnetic_order": "none"}, "run_times": {"this_property": ["Our DFT code, r²SCAN single point with Bader charges (18 atoms, 256 k-points): 45 s on 4 vCPUs (AMD EPYC)."]}}